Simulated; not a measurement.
{"molecule": "RhMe", "what": "How methylrhodium ionises, takes up an electron and breaks into ions, in the gas", "formula": "CH3Rh", "ligands": {"Me": "methyl"}, "about": "Each species is calculated as one molecule in vacuum, in its lowest form found. Molecules are chosen to fill series, and some have never been made.", "series": ["The ions of MMe, in the gas", "The ions of RhX, in the gas", "The ions of RhMeₙ, in the gas", "The ions of RhMeFₙ, in the gas", "The ions of RhMeClₙ, in the gas", "The ions of RhMe(CO)ₙ, in the gas", "Ions by the loss of Me from MMe, in the gas", "Ions by the loss of X from RhX, in the gas", "Ions by the loss of Me from RhMeₙ, in the gas", "Ions by the loss of Me from RhMeFₙ, in the gas", "Ions by the loss of Me from RhMeClₙ, in the gas", "Ions by the loss of Me from RhMe(CO)ₙ, in the gas"], "method": {"program": "PySCF 2.15.1, with density fitting. Our own code converges most of its orbitals, by direct minimisation, moves the atoms, and does some of its sums in a faster order.", "structures": "Relaxed in ωB97X-D3(BJ) and def2-TZVP (def2-SVP on C and H past 12 atoms), with core potentials beyond Kr, and with diffuse s and p functions for an anion. Differences of its forces gave the harmonic vibrations. Hirshfeld's charges and spins rest on spherical, spin-restricted Hartree–Fock atoms in their ground configurations, with fractional fillings.", "search": "A neutral's shapes, conformers and spins were searched with the learned potential OrbMol-v2, and then with DFT. Each ion was relaxed in its likely spins, first in def2-SVP, from the neutral's structure, from forms that the potential proposed and, with up to 8 atoms, from stretched and bent ones. It's the lowest form that any start reached, even if its bonds changed. Other isomers weren't searched for, and may lie lower.", "energies": "Differences of single points on those structures, with all electrons and scalar relativity (X2C), in x2c-TZVPPall with diffuse s, p and d functions (on H, x2c-TZVPall with a diffuse s). Each electronic state is the lowest found in ωB97X-D3(BJ), and the other methods start from it. Open shells are unrestricted, and so is a singlet where that was found to lower it. The main method is ωB97M-V, whose VV10 term is added after convergence, and B2GP-PLYP is a double hybrid. Each species has the spin that is lowest in ωB97M-V, unless all three other functionals put another lower. PBE0, and r²SCAN more so, tend to spread a hole or an extra electron too widely, which makes such ions too stable. An anion counts only if it holds its electron, in ωB97M-V and at its own structure, since the energy of one that doesn't depends on the basis.", "CCSD(T)": "On BHandHLYP's determinant of the same state, in x2c-QZVPPall with diffuse s to f functions (on H, x2c-TZVPPall with diffuse s and p). The empty orbitals are cut to the natural ones with fillings over about 10⁻⁴, and MP2 adds the rest. The valence is correlated, with the outer core of groups 1 to 12 and the filled d shell of groups 13 and 14. It isn't extrapolated to a complete basis.", "shared_terms": "Every method's value includes the same spin–orbit shift, from two-component X2C with Boettger's screening, in a split-valence basis, with 30% exact and 70% non-collinear Slater exchange, whose spin part is scaled where a transition metal's spin would otherwise change. In tests that scaling itself lowered a state by up to 0.14 eV (2% of an ionisation energy), and which states had it isn't recorded. The shift can also miss much of a degenerate level's lowering, which matters most in small radicals of heavy metals. Adiabatic values and thresholds are for 0 K, with the same unscaled zero-point energies. Vertical ones have none. An affinity is positive where the anion lies below the neutral.", "neutrals_whose_search_was_refined_in_PBE0-D3(BJ)_in_dft": ["CH3"]}, "checks_against_measurements": ["On 24 measured vertical ionisation energies of transition metals' compounds (d⁰ and d¹⁰ halides and oxides, metallocenes and two carbonyls), ωB97M-V is off by a mean of 0.22 eV (2.3%), which passes the limit of 5% that was set beforehand, as do its trends. It had no case like this one, so this counts as unchecked.", "On 23 measured adiabatic ionisation energies of transition metals' compounds (small oxides, carbonyls, Cp compounds and three monofluorides), ωB97M-V is off by a mean of 0.22 eV (2.9%), which passes the limit of 5% that was set beforehand, as do its trends. It had no case like this one, so this counts as unchecked.", "On 36 measured adiabatic electron affinities of transition metals' compounds (mostly oxides and carbonyls, with only two halides), ωB97M-V is off by a mean of 0.20 eV (9.8%), which passes the limit of 12% that was set beforehand, as do its trends. It had no case like this one, so this counts as unchecked.", "On 14 measured vertical detachment energies (two thirds of them of metal halides' closed-shell anions), ωB97M-V is off by a mean of 0.13 eV (2.7%), but that is too few to judge. It gave no value for 1 more. Its mean signed error is -2.0%, and its largest is 0.22 eV. Its differences between related molecules are 17% off, and 5 of the 5 that are clearly not zero have the right sign. The other methods' mean errors are PBE0-D3(BJ) 11.1% on 14, r²SCAN-D4 15.0% on 14, B2GP-PLYP-D3(BJ) 5.4% on 14, CCSD(T) 1.2% on 14.", "On 16 measured thresholds of dissociative ionisation (of halomethanes, three hydrides and three carbonyls), ωB97M-V is off by a mean of 0.25 eV (2.1%), which passes the limit of 3% that was set beforehand, as do its trends. It had no case like this one, so this counts as unchecked.", "Vertical affinities and the other thresholds have no check of their own."], "check_of_the_search": "120 of these molecules, of up to 25 atoms, were drawn at random and calculated again from other starts, with twice the search. Of 63 main-group ones, 59 kept their ionisation energies and adiabatic affinity within 0.05 eV (about 0.5% of an ionisation energy), and in 1 a value changed by over 0.2 eV or only one search found the ion. Of 57 with a transition metal, 54 kept their ionisation energies and adiabatic affinity within 0.05 eV (about 0.5% of an ionisation energy), and in none a value changed by over 0.2 eV or only one search found the ion.", "check_in_a_second_code": "Psi4 1.11 repeated ωB97M-V's single points for 56 small molecules drawn at random, from its own first guess and with no search for the electronic state. Of 99 adiabatic ionisation energies and affinities, 88 agree within 0.02 eV (about 0.2% of an ionisation energy, or 1% of an affinity), and 9 differ by over 0.1 eV. In 8 of those Psi4's total energies are the higher, as they would be if it stopped in a higher state. The median difference is 0.3 meV. ", "doubts": ["One determinant may give only part of the spin–orbit lowering of the free Rh, so thresholds that produce it may be too high.", "One determinant may give only part of the spin–orbit lowering of the free Rh⁺, so thresholds that produce it may be too high.", "One determinant may give only part of the spin–orbit lowering of the free Rh⁻, so thresholds that produce it may be too high.", "Some of these results are doubtful; see the notes after them."], "ionisation": {"vertical_ionisation_energy": {"eV": {"ωB97M-V": 7.76, "PBE0-D3(BJ)": 7.99, "r²SCAN-D4": 8.08, "B2GP-PLYP-D3(BJ)": 8.1, "CCSD(T)": 7.94}, "agreement": "They agree on its sign, and span 0.34 eV (4% of ωB97M-V's).", "of_which_eV": {"spin–orbit": -0.08}}, "adiabatic_ionisation_energy": {"eV": {"ωB97M-V": 7.68, "PBE0-D3(BJ)": 7.9, "r²SCAN-D4": 7.99, "B2GP-PLYP-D3(BJ)": 8.0, "CCSD(T)": 7.86}, "agreement": "They agree on its sign, and span 0.32 eV (4% of ωB97M-V's).", "of_which_eV": {"zero-point": 0.0, "spin–orbit": -0.07}}, "the_ion's_relaxation_from_the_neutral's_structure_in_ωB97M-V_eV": -0.09, "the_orbital_that_is_emptied_in_ωB97M-V": {"percent_on": {"Rh 5s": 37, "C 2p": 32, "Rh 4d": 26}, "rms_radius_Å": 1.6, "without_that_electron_it_is_a": "doublet"}}, "attachment": {"vertical_electron_affinity": {"eV": {"ωB97M-V": 0.77, "PBE0-D3(BJ)": 0.76, "r²SCAN-D4": 0.9, "B2GP-PLYP-D3(BJ)": 0.64, "CCSD(T)": 0.94}, "agreement": "They agree on its sign, and span 0.30 eV (39% of ωB97M-V's).", "of_which_eV": {"spin–orbit": 0.01}}, "adiabatic_electron_affinity": {"eV": {"ωB97M-V": 0.8, "PBE0-D3(BJ)": 0.79, "r²SCAN-D4": 0.93, "B2GP-PLYP-D3(BJ)": 0.67, "CCSD(T)": 0.97}, "agreement": "They agree on its sign, and span 0.30 eV (37% of ωB97M-V's).", "of_which_eV": {"zero-point": 0.03, "spin–orbit": 0.01}}, "anion's_vertical_detachment_energy": {"eV": {"ωB97M-V": 0.78, "PBE0-D3(BJ)": 0.77, "r²SCAN-D4": 0.91, "B2GP-PLYP-D3(BJ)": 0.65, "CCSD(T)": 0.95}, "agreement": "They agree on its sign, and span 0.30 eV (38% of ωB97M-V's).", "of_which_eV": {"spin–orbit": 0.01}}, "the_ion's_relaxation_from_the_neutral's_structure_in_ωB97M-V_eV": 0.0, "the_extra_electron's_orbital_in_the_relaxed_anion_in_ωB97M-V": {"percent_on": {"Rh 5s": 69, "Rh 4d": 25}, "rms_radius_Å": 2.2, "without_that_electron_it_is_a": "triplet"}}, "breaking": {"a_threshold_is": "The least energy that an electron has to bring, for two parts at rest in their lowest forms. An ion can appear later than that, since no barrier or rate of breaking is calculated, and attachment happens only at the molecule's resonances, which aren't calculated either. A negative threshold means that the step gives out energy. To break a bond into neutrals or an ion pair, an electron usually has to excite the molecule first, which can take several eV more than the energy given. Only the breaks that are listed were calculated, and another, such as one within a ligand or the loss of H2 or HX, may need less.", "breaks": [{"parts": [{"species": "Rh", "name": "rhodium atom", "spins": {"Rh": "quartet", "Rh⁺": "triplet", "Rh⁻": "triplet"}, "in_ωB97M-V_eV": {"adiabatic ionisation energy": 7.11, "adiabatic electron affinity": 1.0}}, {"species": "CH3", "name": "methyl radical", "spins": {"CH3": "doublet", "CH3⁺": "singlet", "CH3⁻": "singlet"}, "in_ωB97M-V_eV": {"adiabatic ionisation energy": 9.74, "adiabatic electron affinity": 0.05}}], "thresholds": [{"bond dissociation energy at 0 K": "RhMe → Rh + CH3", "eV": {"ωB97M-V": 2.44, "PBE0-D3(BJ)": 2.33, "r²SCAN-D4": 2.32, "B2GP-PLYP-D3(BJ)": 2.32, "CCSD(T)": 2.37}, "agreement": "They agree on its sign, and span 0.12 eV (5% of ωB97M-V's).", "of_which_eV": {"zero-point": -0.13, "spin–orbit": 0.0}}, {"dissociative ionisation": "e⁻ + RhMe → Rh⁺ + CH3 + 2 e⁻", "eV": {"ωB97M-V": 9.55, "PBE0-D3(BJ)": 9.86, "r²SCAN-D4": 10.02, "B2GP-PLYP-D3(BJ)": 9.72, "CCSD(T)": 9.8}, "agreement": "They agree on its sign, and span 0.47 eV (5% of ωB97M-V's).", "of_which_eV": {"zero-point": -0.13, "spin–orbit": -0.01}, "dissociation_energy_of_RhMe⁺_into_these_in_ωB97M-V_eV": 1.87}, {"dissociative ionisation": "e⁻ + RhMe → Rh + CH3⁺ + 2 e⁻", "eV": {"ωB97M-V": 12.18, "PBE0-D3(BJ)": 12.32, "r²SCAN-D4": 12.47, "B2GP-PLYP-D3(BJ)": 12.1, "CCSD(T)": 12.18}, "agreement": "They agree on its sign, and span 0.37 eV (3% of ωB97M-V's).", "of_which_eV": {"zero-point": -0.09, "spin–orbit": 0.0}, "dissociation_energy_of_RhMe⁺_into_these_in_ωB97M-V_eV": 4.5}, {"dissociative attachment": "e⁻ + RhMe → Rh⁻ + CH3", "eV": {"ωB97M-V": 1.44, "PBE0-D3(BJ)": 1.42, "r²SCAN-D4": 1.31, "B2GP-PLYP-D3(BJ)": 1.35, "CCSD(T)": 1.23}, "agreement": "They agree on its sign, and span 0.21 eV (15% of ωB97M-V's).", "of_which_eV": {"zero-point": -0.13, "spin–orbit": -0.01}, "dissociation_energy_of_RhMe⁻_into_these_in_ωB97M-V_eV": 2.24}, {"dissociative attachment": "e⁻ + RhMe → Rh + CH3⁻", "eV": {"ωB97M-V": 2.39, "PBE0-D3(BJ)": 2.4, "r²SCAN-D4": 2.45, "B2GP-PLYP-D3(BJ)": 2.37, "CCSD(T)": 2.31}, "agreement": "They agree on its sign, and span 0.14 eV (6% of ωB97M-V's).", "of_which_eV": {"zero-point": -0.16, "spin–orbit": 0.0}, "dissociation_energy_of_RhMe⁻_into_these_in_ωB97M-V_eV": 3.19}, {"ion pair": "e⁻ + RhMe → Rh⁺ + CH3⁻ + e⁻", "eV": {"ωB97M-V": 9.5, "PBE0-D3(BJ)": 9.93, "r²SCAN-D4": 10.15, "B2GP-PLYP-D3(BJ)": 9.77, "CCSD(T)": 9.75}, "agreement": "They agree on its sign, and span 0.65 eV (7% of ωB97M-V's).", "of_which_eV": {"zero-point": -0.16, "spin–orbit": -0.01}}]}], "notes": ["In ωB97M-V the lowest dissociative ionisation here is e⁻ + RhMe → Rh⁺ + CH3 + 2 e⁻, at 9.55 eV. It's the lowest in the other methods too.", "In ωB97M-V the lowest dissociative attachment here is e⁻ + RhMe → Rh⁻ + CH3, at 1.44 eV. It's the lowest in the other methods too."]}, "structures": [{"species": "RhMe", "spin": "triplet", "⟨S²⟩_in_ωB97M-V": 2.0, "spins_relaxed": ["singlet", "triplet", "quintet"], "electronic_energies_of_other_low_spins_over_this_one_eV": {"singlet": {"ωB97M-V": 0.12, "PBE0-D3(BJ)": 0.22, "r²SCAN-D4": 0.26, "B2GP-PLYP-D3(BJ)": 0.23, "note": "This is a mixture of spins (⟨S²⟩ is 0.72 in ωB97M-V), so the pure singlet's gap may differ much."}}, "starts_relaxed": {"by the learned potential": 42, "by DFT": 15}, "in_ωB97X-D3(BJ)": {"parts": [{"part": "Rh", "count": 1, "Hirshfeld_charge_e": 0.23, "Hirshfeld_spin": 1.93}, {"part": "Me", "count": 1, "distances_Å": {"Rh–C": 2.028}, "Hirshfeld_charge_e": -0.23, "Hirshfeld_spin": 0.07}], "zero_point_energy_eV": 0.943, "harmonic_wavenumbers_cm⁻¹": "525 641 672 1228 1456 1460 3022 3099 3102", "atoms_Å": "Rh 0.000 0.000 0.000; C 0.811 -0.534 1.780; H 0.902 -1.623 1.852; H 1.810 -0.094 1.885; H 0.187 -0.180 2.609"}}, {"species": "RhMe⁺", "spin": "doublet", "⟨S²⟩_in_ωB97M-V": 0.79, "spins_relaxed": ["doublet", "quartet"], "electronic_energies_of_other_low_spins_over_this_one_eV": {"quartet": {"ωB97M-V": 0.4, "PBE0-D3(BJ)": 0.18, "r²SCAN-D4": 0.07, "B2GP-PLYP-D3(BJ)": 0.11}}, "starts_relaxed": {"by the learned potential": 24, "by DFT": 6}, "in_ωB97X-D3(BJ)": {"parts": [{"part": "Rh", "count": 1, "Hirshfeld_charge_e": 0.86, "Hirshfeld_spin": 1.15}, {"part": "Me", "count": 1, "distances_Å": {"Rh–C": 1.983}, "Hirshfeld_charge_e": 0.14, "Hirshfeld_spin": -0.15}], "zero_point_energy_eV": 0.939, "harmonic_wavenumbers_cm⁻¹": "533 552 638 1280 1418 1422 3024 3137 3148", "atoms_Å": "Rh 0.000 0.000 0.000; C -0.100 1.958 -0.295; H 0.420 2.433 0.542; H -1.166 2.206 -0.323; H 0.397 2.138 -1.255"}}, {"species": "RhMe⁻", "spin": "doublet", "⟨S²⟩_in_ωB97M-V": 0.83, "spins_relaxed": ["doublet", "quartet"], "starts_relaxed": {"by the learned potential": 14, "by DFT": 5}, "in_ωB97X-D3(BJ)": {"parts": [{"part": "Rh", "count": 1, "Hirshfeld_charge_e": -0.57, "Hirshfeld_spin": 0.99}, {"part": "Me", "count": 1, "distances_Å": {"Rh–C": 2.016}, "Hirshfeld_charge_e": -0.43, "Hirshfeld_spin": 0.01}], "zero_point_energy_eV": 0.916, "harmonic_wavenumbers_cm⁻¹": "505 593 629 1163 1442 1442 2960 3019 3021", "atoms_Å": "Rh 0.000 0.000 0.000; C 0.825 1.507 -1.055; H 1.891 1.312 -1.254; H 0.753 2.462 -0.510; H 0.319 1.633 -2.025"}}], "notes_on_the_results": {"doubts": ["The singlet of RhMe lies too close to its triplet to be sure of its spin.", "In the reference determinant of CCSD(T), RhMe⁺ is a mixture of spins (⟨S²⟩ is 0.96, against 0.75 for a pure doublet), which makes CCSD(T) and B2GP-PLYP-D3(BJ) less sure.", "In the reference determinant of CCSD(T), RhMe⁻ is a mixture of spins (⟨S²⟩ is 1.18, against 0.75 for a pure doublet), which makes CCSD(T) and B2GP-PLYP-D3(BJ) less sure.", "The doublet of Rh lies too close to its quartet to be sure of its spin.", "In the reference determinant of CCSD(T), RhMe⁺ at the neutral's structure is a mixture of spins (⟨S²⟩ is 0.99, against 0.75 for a pure doublet), which makes CCSD(T) and B2GP-PLYP-D3(BJ) less sure.", "In the reference determinant of CCSD(T), RhMe⁻ at the neutral's structure is a mixture of spins (⟨S²⟩ is 1.19, against 0.75 for a pure doublet), which makes CCSD(T) and B2GP-PLYP-D3(BJ) less sure."]}, "run_times": ["search over shapes, conformers and spins, with the learned potential OrbMol-v2 (5 atoms): 12 s on 4 vCPUs (AMD EPYC).", "ωB97X-D3(BJ) relaxations of a neutral species, with its vibrations, and its single points in four functionals and with spin–orbit coupling, and its ions at that structure, its Hartree–Fock orbitals and its dipole in small fields, in PySCF, 3 runs (1 to 5 atoms): 35 to 501 s each on 4 vCPUs (AMD EPYC).", "CCSD(T) in a quadruple-zeta basis, in PySCF, 3 runs (5 atoms): 73 to 309 s each on 8 vCPUs (AMD EPYC).", "search over the ions' shapes, conformers and spins, with the learned potential OrbMol-v2, 2 runs (4 to 5 atoms): 14 to 24 s each on 4 vCPUs (AMD EPYC).", "ωB97X-D3(BJ) relaxations of a cation, with its vibrations, and its single points in four functionals and with spin–orbit coupling, in PySCF, 3 runs (1 to 5 atoms): 17 to 311 s each on 4 vCPUs (AMD EPYC).", "ωB97X-D3(BJ) relaxations of an anion, with its vibrations, and its single points in four functionals and with spin–orbit coupling, in PySCF, 3 runs (1 to 5 atoms): 29 to 344 s each on 4 vCPUs (AMD EPYC).", "CCSD(T) in a quadruple-zeta basis, in PySCF, 6 runs (1 to 4 atoms): 9 to 63 s each on 4 vCPUs (AMD EPYC)."]}